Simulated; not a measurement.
{"formula": "Ge4Se3S", "space_group": "P-1", "property": "a dopant's or impurity's charge states, levels and formation energy", "of": {"defect": "La on Ge's site", "site": ["Ge", "2i", 0.2437, 0.8702, 0.3798]}, "series": ["Guests on Ge's site in Ge4Se3S (P-1)", "La on Ge's site in different crystals"], "results": {"r²SCAN+rVV10": {"method": {"name": "r²SCAN+rVV10 supercell at one k-point, searched from several starting structures in PBEsol, corrected for its size, and set against HSE06's band edges, with the energies of the states that are stable or nearly so from a larger supercell of 144 atoms at four k-points", "program": "VASP 6.6.1 for the supercells and the alignment of the band edges, and our DFT code for the host's permittivities, gap in HSE06 and competing phases, with our own scripts for the search, the relaxations and the size correction", "known_error": "As it's run here, 16 levels of single donors were 0.12 eV from measured ones on average, or 39% of their mean depth. It gave no value for 4 more, which may be the harder ones. The tests of the method as it's run here weren't blind: the calculation, and our rules for which values count, were refined after results on those cases had been seen, though nothing was fitted to them. With earlier builds and no larger supercell, a blind test missed our pass mark on 20 donors, whose depths were 0.15 eV from measured ones on average (75% of the mean depth). Formation energies were checked only for 8 interstitial 3d metals in Si, and were 0.43 eV (16%) from measured ones on average, and mostly too low.", "formation_energies": "They are VASP's, all shifted by under 0.01 eV, which is our DFT code's difference from it on single points at a charge of +1, each with its own elements. That is because VASP's PAW files here are lighter."}, "values": {"host_band_gap_in_HSE06_eV": 1.46, "stable_charges": [1, 0], "further_charges_may_be_stable": true, "transition_levels": [{"charges": "+1/0", "rests_on": "a hydrogen-like model with r²SCAN's band mass", "above_valence_band_eV": 1.44, "below_conduction_band_eV": 0.01, "kind": "shallow donor"}], "formation_energy_with_fermi_level_at_valence_band_top_eV": {"+1": 0.57, "0": 2.01}, "formation_energy_with_fermi_level_in_mid_gap_eV": 1.29, "growth_for_these_energies": {"favours_the_defect": "most", "chemical_potentials_from_elements_at_0_K_eV": {"La": -5.67, "Ge": 0.0}, "in_equilibrium_with": ["the phases into which the crystal would decompose, in its place", "elemental Ge", "solid GeS₂ from the Materials Project", "solid La₄Ge₃S₁₂ from the Materials Project"]}}, "bader_charges": {"method": "Bader's partition of r²SCAN+rVV10's density in our DFT code, on VASP's structures and spins, in units of e. They are usually much smaller than formal charges.", "by_the_cell's_charge": {"+1": {"guest": 1.82, "atom_that_it_replaces": 0.75, "nearest_neighbours": [{"element": "Ge", "count": 2, "mean_charge": 0.65, "in_the_perfect_crystal": 0.74}, {"element": "Se", "count": 4, "mean_charge": -0.77, "in_the_perfect_crystal": -0.68}, {"element": "S", "count": 3, "mean_charge": -0.93, "in_the_perfect_crystal": -0.86}]}}}, "second_code": {"method": "Our DFT code repeated the stable states in r²SCAN+rVV10 as single points on VASP's structures and spins, with its own PAW files and its own energies of the elements. It then searched each for a lower electronic state, with the spin free and the atoms held. The structures, the band edges, any change in a larger supercell and any hydrogen-like estimate are taken from the first calculation, so those aren't checked.", "formation_energy_from_the_elements_in_mid_gap": {"VASP_eV": -4.38, "dft_eV": -4.37, "difference_as_percent": 0.1}, "search_by_charge": {"+1": "It found no state more than 0.05 eV lower."}}}, "HSE06": {"method": {"name": "HSE06 supercell at one k-point, with the atoms relaxed from where r²SCAN+rVV10 left them after a search in PBEsol, and corrected for its size, with r²SCAN+rVV10's changes of energy in a larger supercell of 144 atoms at four k-points", "program": "Our DFT code, after the semilocal runs in VASP 6.6.1, with our own scripts for the search, the relaxations and the size correction", "known_error": "As it's run here, 19 levels of single donors were 0.10 eV from measured ones on average, or 32% of their mean depth. It gave no value for 1 more, which may be the harder ones. The tests of the method as it's run here weren't blind: the calculation, and our rules for which values count, were refined after results on those cases had been seen, though nothing was fitted to them. With an earlier build of VASP, no larger supercell and the atoms held, a blind test missed our pass mark on 20 donors, whose depths were 0.13 eV from measured ones on average (59% of the mean depth)."}, "values": {"host_band_gap_eV": 1.47, "stable_charges": [1, 0], "further_charges_may_be_stable": true, "transition_levels": [{"charges": "+1/0", "rests_on": "a hydrogen-like model with r²SCAN's band mass", "above_valence_band_eV": 1.45, "below_conduction_band_eV": 0.01, "kind": "shallow donor"}]}}, "DD-RSH-CAM": {"method": {"name": "DD-RSH-CAM supercell at one k-point, with the atoms relaxed from where r²SCAN+rVV10 left them after a search in PBEsol, and corrected for its size, with r²SCAN+rVV10's changes of energy in a larger supercell of 144 atoms at four k-points", "program": "Our DFT code, after the semilocal runs in VASP 6.6.1, with our own scripts for the search, the relaxations and the size correction", "known_error": "As it's run here, 20 levels of single donors were 0.15 eV from measured ones on average, or 50% of their mean depth, and mostly too deep. The tests of the method as it's run here weren't blind: the calculation, and our rules for which values count, were refined after results on those cases had been seen, though nothing was fitted to them. With an earlier build of VASP, no larger supercell and the atoms held, a blind test missed our pass mark on 17 donors, whose depths were 0.19 eV from measured ones on average (79% of the mean depth)."}, "values": {"host_band_gap_eV": 1.41, "stable_charges": [1, 0], "further_charges_may_be_stable": true, "transition_levels": [{"charges": "+1/0", "rests_on": "a hydrogen-like model with r²SCAN's band mass", "above_valence_band_eV": 1.4, "below_conduction_band_eV": 0.01, "kind": "shallow donor"}]}}}, "agreement": "The functionals r²SCAN+rVV10, HSE06 and DD-RSH-CAM agree that this defect can turn positive (a donor level), and that it is stable at a charge of +1 and 0. A level counts here however deep it is, and needn't dope the crystal. Further charges may be stable in each. The one level that can be compared is (+1/0): r²SCAN+rVV10, HSE06 and DD-RSH-CAM make it shallow by the same hydrogen-like model, and differ by under 1% of the gap. These results aren't independent: the hybrids start from r²SCAN+rVV10's structures and spins, or from each other's, and try no other charge, and r²SCAN+rVV10 takes HSE06's band edges.", "formation_energy_from_the_elements_in_mid_gap": {"about": "The guest comes from its element at 0 K, and any atom that it replaces returns to its own, so no compound limits their chemical potentials. The Fermi level is in the middle of HSE06's gap, and each method has its own lowest charge there. The elements have r²SCAN's structures and magnetic orders in each method, but for weak moments and moves worth under 0.05 eV, and any change that r²SCAN found in a larger supercell is added in each. Unless it's noted otherwise, the r²SCAN and rev-vdW-DF2 values are VASP's, shifted by our DFT code's difference from it on single points in r²SCAN. The HSE06 value comes from the same code and supercells as its levels, with no dispersion forces. The rev-vdW-DF2 value comes from single points in VASP on r²SCAN's structures and spins, at each charge within 0.5 eV of the lowest in r²SCAN. HSE06's and rev-vdW-DF2's formation energies haven't been checked against measurements. HSE06's value rests on elemental La, and a hybrid is poorly suited to a metal with partly filled d bands.", "r²SCAN+rVV10": {"program": "VASP, shifted towards our DFT code", "charge": 1, "energy_eV": -4.37}, "HSE06": {"program": "our DFT code", "charge": 1, "energy_eV": -4.27, "by_charge_with_fermi_level_at_valence_band_top_eV": {"+1": -5.0}}, "rev-vdW-DF2": {"program": "VASP, shifted towards our DFT code", "charge": 1, "energy_eV": -3.71}, "agreement": {"on_the_sign": "they agree", "spread_eV": 0.66, "spread_as_percent_of_the_mean_size": 16}}, "explaining_quantities": {"about": "These are for the first supercell, and the charges that came out stable, except those whose energy is only an estimate. Each functional relaxes from the last one's structure, and stops once it's predicted to gain under 8 meV more (16 in r²SCAN, after its first step), so distances may be a few hundredths of an Å off its own minimum, or still the last one's. One k-point can split bonds that should be equal, by as much as 6% for a soft centre in a narrow gap, and so a splitting of that size doesn't show a real distortion. A guest's move off its site may be false too. Orbitals are Kohn–Sham ones at the supercell's one k-point, which misses the band edges, and count from that functional's own valence-band top with no correction for the cell's charge, so they aren't transition levels. The nearest atoms needn't all be bonded.", "host_band_edges_on_r²SCAN+rVV10's_structure_with_the_mean_potentials_aligned": {"r²SCAN+rVV10": {"valence_band_top_eV": 0.0, "conduction_band_bottom_eV": 1.1}, "HSE06": {"valence_band_top_eV": -0.16, "conduction_band_bottom_eV": 1.3}}, "host_static_permittivity_in_r²SCAN_principal_values": [17.0, 17.6, 21.9], "r²SCAN+rVV10": {"moments_and_shares": "within VASP's atomic spheres", "nearest_atoms_of_the_replaced_atom_Å": {"S": [2.44], "Se": [2.56, 2.58]}, "by_charge": {"+1": {"nearest_atoms_Å": {"S": [2.94, 3.14, 3.16], "Se": [3.01, 3.04, 3.13, 3.27], "Ge": [3.14, 3.16]}, "guest_off_its_site_Å": 0.66, "largest_move_of_a_host_atom_Å": 0.23, "the_cell's_moment_μB": 0, "highest_filled_orbital": {"eV": -0.18, "percent_on_the_guest": 1}, "lowest_empty_orbital": {"eV": 1.22, "percent_on_the_guest": 2}}}}, "HSE06": {"moments_and_shares": "Hirshfeld's and Voronoi's, in our DFT code", "nearest_atoms_of_the_replaced_atom_Å": {"S": [2.43], "Se": [2.56, 2.56]}, "by_charge": {"+1": {"nearest_atoms_Å": {"S": [2.93, 3.14, 3.17], "Se": [3.0, 3.0, 3.12, 3.29], "Ge": [3.17, 3.19]}, "guest_off_its_site_Å": 0.65, "largest_move_of_a_host_atom_Å": 0.24, "the_cell's_moment_μB": 0, "highest_filled_orbital": {"eV": -0.18, "percent_on_the_guest": 1}, "lowest_empty_orbital": {"eV": 1.6, "percent_on_the_guest": 1}}}}, "DD-RSH-CAM": {"moments_and_shares": "Hirshfeld's and Voronoi's, in our DFT code", "nearest_atoms_of_the_replaced_atom_Å": {"S": [2.44], "Se": [2.56, 2.57]}, "by_charge": {"+1": {"nearest_atoms_Å": {"S": [2.93, 3.14, 3.16], "Se": [3.01, 3.02, 3.13, 3.29], "Ge": [3.16, 3.19]}, "guest_off_its_site_Å": 0.64, "largest_move_of_a_host_atom_Å": 0.25, "the_cell's_moment_μB": 0, "highest_filled_orbital": {"eV": -0.16, "percent_on_the_guest": 1}, "lowest_empty_orbital": {"eV": 1.55, "percent_on_the_guest": 1}}}}}, "structure": {"host": {"relaxed_in": "r²SCAN+rVV10", "relaxed_by": "our DFT code", "cell": {"a": 5.879, "b": 5.879, "c": 11.485, "alpha": 101.76, "beta": 102.22, "gamma": 100.71}, "sites": [["Ge", "2i", 0.1277, 0.246, 0.1248], ["Ge", "2i", 0.2418, 0.616, 0.6208], ["Ge", "2i", 0.2437, 0.8702, 0.3798], ["Ge", "2i", 0.3627, 0.2547, 0.8678], ["Se", "2i", 0.2075, 0.697, 0.1512], ["Se", "2i", 0.2975, 0.8064, 0.8498], ["Se", "2i", 0.3033, 0.2989, 0.3545], ["S", "2i", 0.1889, 0.2112, 0.6502]], "starting_structure": "an ordered model of a disordered alloy, made by putting other elements into a structure from the Materials Project or the Crystallography Open Database and relaxing it with the learned potential PET-OMat"}, "defect_in_r²SCAN+rVV10": {"supercell_vectors_Å": [[-11.759, 0.017, -0.021], [3.539, -2.952, -10.849], [-3.71, -11.548, 0.007]], "the_16_nearest_atoms_from_the_guest_by_charge_Å": {"+1": [["S", -2.85, -0.17, -0.71], ["Se", -0.36, 2.9, -0.73], ["Se", 0.1, -0.07, -3.04], ["Se", 0.65, -2.94, -0.87], ["Ge", -0.84, -1.97, 2.3], ["S", 3.02, -0.11, -0.86], ["S", -1.63, 1.35, 2.34], ["Ge", 1.82, 1.2, 2.29], ["Se", 1.73, -1.41, 2.39], ["Ge", -2.77, -2.56, -0.47], ["Ge", 2.12, 3.32, -0.49], ["Ge", 3.16, -2.54, -0.52], ["Ge", 2.6, 0.28, -3.28], ["Ge", 0.16, -2.56, -3.42], ["Ge", -3.2, 0.19, -3.07], ["Ge", -0.81, 3.12, -3.23]]}}}, "notes": {"on all the methods": ["Charges from +1 to −1 were calculated, in a supercell of 64 atoms whose images lie 11.8 Å apart. There, at one mean-value k-point, away from Γ, VASP relaxed 37 defect structures with PBEsol, and then, with r²SCAN+rVV10, the best at each charge that the defect held. A relaxation stops, often at its first step in the second functional, once it is predicted to gain under 4 meV more in the first or 8 meV in the second (16 after its first step), and that gain is counted. One that runs out of steps may have up to 50 meV left. The size correction (after Kumagai and Oba) uses a static permittivity of 17 to 22 by axis. Of the structures in PBEsol, 4 began from random distortions on the reported site, at a charge of +1. Where PBEsol left other forms near the best there, the lowest few were relaxed in r²SCAN+rVV10 too. That stage found no clearly lower state that is counted. Each of three sites of Ge had its own search through the charges. The numbers here are for the site Ge3, on which the defect costs least in r²SCAN+rVV10, to within 0.05 eV, at a charge of +1. Of the four sites that Ge has, only three were calculated.", "The levels on the other sites are only for information, and are from r²SCAN+rVV10's energies in the first supercell, counted from HSE06's valence-band top. On Ge2 it costs 0.01 eV more in mid-gap, and has (+1/0) shallow, about 0.011 eV from the conduction-band bottom by a hydrogen-like model. On Ge1 it costs 0.04 eV more in mid-gap, and has (+1/0) shallow, about 0.011 eV from the conduction-band bottom by a hydrogen-like model.", "Only the nearest neighbours are listed, so longer bonds may be left out.", "An element's sites are numbered in the order in which the structure lists them.", "Every value leaves out spin–orbit coupling, which in r²SCAN+rVV10 hardly changes the host's gap.", "The host was relaxed with its symmetry kept. On a coarser k-mesh that both codes took, VASP's gap with the supercell's PAW files differs from our DFT code's in HSE06 by −0.006 eV (−0.4%), and in DD-RSH-CAM by +0.026 eV (+1.8%).", "DD-RSH-CAM's share of exact exchange comes from the electronic permittivity in r²SCAN, and wasn't made self-consistent. Fitted to the screening in the random-phase approximation on r²SCAN's bands, its inverse range is 1.24 Å⁻¹.", "The search can still miss a lower structure. In 91 settled defects of a random sample, twelve further random starting structures at each charge that they held lowered the least energy at some Fermi level by over 0.1 eV in 11, in r²SCAN's first supercell. The median of those falls was 0.4 eV (17% of the gap), and the largest 1.9 eV. Counting unstable charges too, 27 of 424 states fell by over 0.1 eV. This record's values include no such further random structures.", "To scale any error here, 0.1 eV is 6.9% of this crystal's gap in HSE06. The tests and other runs of ours that the methods' notes cite mostly used earlier builds of the programs."], "on r²SCAN+rVV10": ["Aligned by the mean electrostatic potential, HSE06's valence-band top lies 0.16 eV below r²SCAN+rVV10's, and its conduction-band bottom 0.19 eV above r²SCAN+rVV10's, whose gap is 1.10 eV with the supercell's settings. Unless it is said below, a deep level stays put while those edges move, so its depth changes by that edge's shift.", "With r²SCAN+rVV10, VASP also relaxed the states that are stable or nearly so in a larger supercell, of 144 atoms whose images lie 15.6 Å apart, and corrected them likewise. That changed their energies by −0.05 eV at +1. In that cell they and the perfect crystal were last relaxed with four k-points in place of one, which by itself changed their energies by up to 0.05 eV. The results include those changes, while the structures are the first cell's. Any other charge takes the change of the nearest one that was repeated. Counting from the valence-band top, the first cell alone gave (+1/0) shallow, about 0.011 eV from the conduction-band bottom by a hydrogen-like model.", "The level (+1/0) is shallow: no deeper state of its electron was found by a search that began in PBEsol, and a hydrogen-like model with a calculated band mass of 0.28 free-electron masses binds it by roughly 0.011 eV.", "At a charge of +1, it has 3 S at 2.94 to 3.16 Å, 4 Se at 3.01 to 3.27 Å and 2 Ge at 3.15 Å, where Ge had 1 S at 2.43 Å and 2 Se at 2.56 Å, and lies 0.7 Å off the site.", "These energies put the crystal 31 meV per atom above its competing phases of other formulas, so it is taken as level with them, which narrows the chemical potentials' range or fixes them.", "Where La has a partly filled d or f shell, its levels are less sure, since r²SCAN misplaces such a shell. At a charge of −1 the extra electrons spread widely from each of the search's usual starting structures that settled in PBEsol, whose conduction band lies too low. So four distorted starting structures were relaxed again at a k-point where that band lies 0.48 eV higher. None gave a settled structure with those electrons localised in the gap. A DX centre isn't ruled out.", "The supercell's shape and volume were held, and the strain around this La reaches its images, so the formation energies may be too high or too low.", "The chemical potentials rest on energies at 0 K in r²SCAN+rVV10, by our DFT code, of the elements, the host and any competing phases, each relaxed within its symmetry and searched for lower magnetic states in small cells. Those phases were picked from lists of known and predicted crystals by earlier calculations and learned potentials' estimates, so one may have been missed. Unmeasured cells that seem to be only the host with a little of the guest weren't counted."], "on HSE06": ["Our DFT code then relaxed the perfect cell and two of the defect's structures in HSE06, on the same lattice but without dispersion forces. The perfect cell's atoms moved by up to 0.02 Å, which gained 0.02 eV, and the defect's structures were given the same moves beforehand. The valence-band top and the gap of 1.47 eV are HSE06's by our DFT code for the crystal's own cell, whose atoms were relaxed likewise, but on a k-mesh and with its symmetry kept. That widened the gap by 0.01 eV.", "At each structure's end our DFT code searched for a lower electronic state, with the net spin free. The atoms were held in that search, so it can miss a state that is lower only once they have moved. For the states that count it found none more than 0.03 eV lower.", "With r²SCAN+rVV10, VASP also relaxed the states that are stable or nearly so in a larger supercell, of 144 atoms whose images lie 15.6 Å apart, and corrected them likewise. That changed their energies by −0.05 eV at +1. In that cell they and the perfect crystal were last relaxed with four k-points in place of one, which by itself changed their energies by up to 0.05 eV. HSE06 wasn't run in that cell, and its energies at those charges are given the same changes. Any other charge takes the change of the nearest one that was repeated.", "As the Fermi level rises through the gap, the defect's charge goes from +1 to 0. (+1/0) is shallow: no deeper state of its electron was found, and a hydrogen-like model with a calculated band mass of 0.28 free-electron masses binds it by roughly 0.011 eV. No negative state was found to be stable in the gap.", "Counting from the valence-band top, the study from r²SCAN+rVV10's energies, in HSE06's gap of 1.46 eV on r²SCAN's structure, has (+1/0) shallow, about 0.011 eV from the conduction-band bottom by a hydrogen-like model.", "At a charge of +1, it has 3 S at 2.93 to 3.17 Å, 4 Se at 3.00 to 3.29 Å and 2 Ge at 3.17 to 3.19 Å, where Ge had 1 S at 2.43 Å and 2 Se at 2.56 Å, and lies 0.6 Å off the site.", "In HSE06 some of the charge is in a band at a charge of 0, so that state is left out.", "The defect's own relaxation in HSE06 gained 0.03 eV at +1.", "Where La has a partly filled d or f shell, its levels are less sure, since its starting structures and spins come from semilocal functionals, and a hybrid too can misplace such a shell. At a charge of −1 the extra electrons spread widely from each of the search's usual starting structures that settled in PBEsol, whose conduction band lies too low. So four distorted starting structures were relaxed again at a k-point where that band lies 0.48 eV higher. None gave a settled structure with those electrons localised in the gap. A DX centre isn't ruled out.", "These further numbers aren't settled. A state at a charge of 0 isn't counted, since some of the charge is in a band. If it is counted, then by HSE06's own states, at +1 and 0, (+1/0) lies 0.04 eV below the conduction-band bottom. The energy of so spread an electron depends on the cell. At its one k-point, the perfect crystal's lowest empty level lies 0.14 eV above the conduction-band bottom, and the electron gains up to 0.09 eV by exchange with itself.", "A shallow level's depth isn't the hybrid's own, since the model takes the mass and permittivity that the study in r²SCAN used."], "on DD-RSH-CAM": ["Our DFT code then relaxed the perfect cell and two of the defect's structures in DD-RSH-CAM, on the same lattice but without dispersion forces. The perfect cell's atoms moved by up to 0.02 Å, which gained 0.01 eV, and the defect's structures were given the same moves beforehand. The valence-band top and the gap of 1.41 eV are DD-RSH-CAM's by our DFT code for the crystal's own cell, whose atoms were relaxed likewise, but on a k-mesh and with its symmetry kept. That hardly changed the gap. DD-RSH-CAM's share of exact exchange falls from 100% at short range to 8% at long range, which is the inverse of the crystal's electronic permittivity, and is half way between at 0.4 Å.", "At each structure's end our DFT code searched for a lower electronic state, with the net spin free. The atoms were held in that search, so it can miss a state that is lower only once they have moved. For the states that count it found none more than 0.03 eV lower.", "With r²SCAN+rVV10, VASP also relaxed the states that are stable or nearly so in a larger supercell, of 144 atoms whose images lie 15.6 Å apart, and corrected them likewise. That changed their energies by −0.05 eV at +1. In that cell they and the perfect crystal were last relaxed with four k-points in place of one, which by itself changed their energies by up to 0.05 eV. DD-RSH-CAM wasn't run in that cell, and its energies at those charges are given the same changes. Any other charge takes the change of the nearest one that was repeated.", "As the Fermi level rises through the gap, the defect's charge goes from +1 to 0. (+1/0) is shallow: no deeper state of its electron was found, and a hydrogen-like model with a calculated band mass of 0.28 free-electron masses binds it by roughly 0.011 eV. No negative state was found to be stable in the gap.", "Counting from the valence-band top, the study from r²SCAN+rVV10's energies, in HSE06's gap of 1.5 eV, has (+1/0) shallow, about 0.011 eV from the conduction-band bottom by a hydrogen-like model.", "At a charge of +1, it has 3 S at 2.93 to 3.16 Å, 4 Se at 3.01 to 3.29 Å and 2 Ge at 3.18 Å, where Ge had 1 S at 2.43 Å and 2 Se at 2.56 Å, and lies 0.6 Å off the site.", "In DD-RSH-CAM some of the charge is in a band at a charge of 0, so that state is left out.", "The defect's own relaxation in DD-RSH-CAM gained 0.03 eV at +1.", "Where La has a partly filled d or f shell, its levels are less sure, since its starting structures and spins come from semilocal functionals, and a hybrid too can misplace such a shell. At a charge of −1 the extra electrons spread widely from each of the search's usual starting structures that settled in PBEsol, whose conduction band lies too low. So four distorted starting structures were relaxed again at a k-point where that band lies 0.48 eV higher. None gave a settled structure with those electrons localised in the gap. A DX centre isn't ruled out.", "These further numbers aren't settled. A state at a charge of 0 isn't counted, since some of the charge is in a band. If it is counted, then by DD-RSH-CAM's own states, at +1 and 0, (+1/0) lies 0.09 eV below the conduction-band bottom. The energy of so spread an electron depends on the cell. At its one k-point, the perfect crystal's lowest empty level lies 0.14 eV above the conduction-band bottom, and the electron gains up to 0.13 eV by exchange with itself.", "A shallow level's depth isn't the hybrid's own, since the model takes the mass and permittivity that the study in r²SCAN used."]}, "run_times": ["HSE06 single point, with a search for lower states, in our DFT code (64 atoms): 206 s on 8 vCPUs (AMD EPYC).", "HSE06 relaxation, with a search for lower states, in our DFT code, 3 runs (64 atoms): 131 to 1,888 s each on 8 vCPUs (AMD EPYC, Intel Xeon).", "HSE06 band edges of the host in our DFT code (16 atoms): 18 s on 16 vCPUs (AMD EPYC).", "HSE06 relaxation of the host's own cell in our DFT code (16 atoms): 236 s on 8 vCPUs (Intel Xeon).", "HSE06 band edges of the host in our DFT code (16 atoms): 35 s on 8 vCPUs (AMD EPYC).", "DD-RSH-CAM single point, with a search for lower states, in our DFT code (64 atoms): 311 s on 8 vCPUs (AMD EPYC).", "DD-RSH-CAM relaxation, with a search for lower states, in our DFT code, 3 runs (64 atoms): 286 to 2,170 s each on 8 vCPUs (AMD EPYC, Intel Xeon).", "DD-RSH-CAM band edges of the host in our DFT code (16 atoms): 32 s on 16 vCPUs (AMD EPYC).", "DD-RSH-CAM relaxation of the host's own cell in our DFT code (16 atoms): 495 s on 8 vCPUs (Intel Xeon).", "DD-RSH-CAM band edges of the host in our DFT code (16 atoms): 177 s on 8 vCPUs (Intel Xeon).", "HSE06 single point of a reference in our DFT code, 2 runs (2 to 4 atoms): 16 to 62 s each on 8 vCPUs (AMD EPYC).", "r²SCAN+rVV10 single point, with a search for lower states, in our DFT code, 2 runs (64 atoms): 148 to 227 s each on 8 vCPUs (Intel Xeon).", "r²SCAN+rVV10 single point of a reference in our DFT code, 2 runs (2 to 4 atoms): 3 to 6 s each on 8 vCPUs (AMD EPYC)."]}